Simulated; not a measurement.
{"formula": "ScZr2Zn", "space_group": "I4/mmm", "property": "orbital make-up of the electronic states", "method": {"name": "r²SCAN, with Löwdin's projections of the states", "program": "our DFT code", "known_error": "In our tests on 61 crystals, our DFT code and VASP agreed within 0.05 eV on a centre and 1 point on a share nine times in ten, but another choice of orbitals often changes a share by 10 to 60% of itself, and typically moves a centre by 0.1 eV, or by 0.3 for an early metal's d and 0.7 for a metal's p."}, "notes": ["Our DFT code projects the states on free atoms' orbitals, made orthogonal by Löwdin's method, and our own script averages over energy, so counts and shares are approximate.", "A shell's centre is the mean energy of the middle 80% of its filled states, over all its element's atoms, and its marks are the means around their 10% and 90% points. Its count includes its share of the bonds, so a formally empty shell has one too.", "In our tests against measurement (in arXiv:1505.05245 and arXiv:2007.11150), r²SCAN put the d states of Zn and Cd 1.6 to 3.2 eV too high.", "Energies are from the Fermi level, and states are counted down to −17 eV. A shell may have gaps between its marks, so its centre is a mean and needn't be a level. Weight in a distant band can pull a mark far out, and the centre too.", "Densities of states are of both spins, and are converged to about 5%, except beside narrow peaks and in dips. Those at the Fermi level are averaged over about 0.1 eV, so beside a steep edge they take in its tail.", "The rest of the states lies in shells that aren't named, such as most elements' outer s, or in no orbital, as between the atoms. Most metals' empty p shells aren't projected on, so their neighbours' counts and shares take in part of that weight.", "The d shell of Sc is wide enough to take in part of the neighbours' states, so its weight in the filled states and at the Fermi level can be too high."], "values": {"filled_shells": {"Sc 3d": {"electrons_per_atom": 1.9, "centre_eV": -1.33, "lower_mark_eV": -3.6, "upper_mark_eV": -0.2}, "Zr 4d": {"electrons_per_atom": 3.3, "centre_eV": -1.3, "lower_mark_eV": -2.9, "upper_mark_eV": -0.3}, "Zn 3d": {"electrons_per_atom": 9.9, "centre_eV": -7.28, "lower_mark_eV": -7.4, "upper_mark_eV": -7.2}}, "states_at_the_fermi_level_per_eV_per_atom": 0.75, "mean_states_per_eV_per_atom_in_ranges_from_the_fermi_level": {"−1.5 to 0 eV": 1.04, "−0.3 to 0 eV": 0.99, "0 to 0.3 eV": 0.9, "0 to 1.5 eV": 0.94}, "shares_at_the_fermi_level_percent": {"Zr 4d": 50, "Sc 3d": 24, "the rest": 26}, "states_at_the_fermi_level_per_eV_per_atom_of_its_element": {"Sc 3d": 0.72, "Zr 4d": 0.75, "Zn 3d": 0.01}}, "structure": {"cell": {"a": 4.576, "c": 16.036}, "sites": [["Sc", "4e", 0, 0, 0.14], ["Zr", "4c", 0, 0.5, 0], ["Zr", "4e", 0, 0, 0.3634], ["Zn", "4d", 0, 0.5, 0.25]], "relaxed_in": "r²SCAN", "starting_structure": "a calculated one from the Alexandria database"}, "ground_state": {"method": "r²SCAN", "program": "our DFT code", "energy_above_hull_meV_per_atom": 37, "magnetic_order": "none"}, "notes_on_the_results": {"notes": ["Within 1.5 eV of the Fermi level the density of states, per eV and atom and averaged over about 0.1 eV, is highest (1.35) at the upper end of that range. Within 1.5 eV of the Fermi level it is lowest (0.73) at −0.05 eV."]}, "run_times": {"this_property": ["Our DFT code, r²SCAN single point with density of states (8 atoms, 8×8×8 k-mesh, 15×15×15 k-mesh for the density of states): 18 s on 16 vCPUs (AMD EPYC)."]}}